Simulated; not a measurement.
{"formula": "C5H4Cl2N2O", "space_group": "Pna2_1", "property": "Bader charges", "method": {"name": "r²SCAN+rVV10, with Bader's analysis of the density", "program": "our DFT code", "known_error": "In our tests on over 100 crystals, our DFT code's and VASP's mean charges of an element differed by 0.01 e in the median, and by about 0.3 e at most, in perchlorates, where our DFT code's match a calculation with all the electrons."}, "notes": ["Sites are numbered by element in the order of the structure's list, and are given only where an element's atoms differ by 0.05 e or more.", "A Bader charge is not an oxidation state: in a salt it's usually smaller, and in an alloy it also counts how the atoms share the space.", "Our own script averages the atoms' charges, and gives any maximum of the density on a bond between two like atoms of a non-metal or metalloid to those atoms.", "The remaining notes are on the crystal's structure and ground state.", "In a crystal of molecules, the gap in r²SCAN+rVV10 was typically 35 to 45% narrower than by G₀W₀ in our tests."], "structure": {"cell": {"a": 13.671, "b": 3.749, "c": 12.997}, "sites": [["C", "4a", 0.0564, 0.0697, 0], ["C", "4a", 0.109, 0.1835, 0.2403], ["C", "4a", 0.1587, 0.1407, 0.1469], ["C", "4a", 0.2333, 0.9317, 0.3282], ["C", "4a", 0.249, 0.9683, 0.1561], ["H", "4a", 0.0014, 0.9573, 0.0513], ["H", "4a", 0.0222, 0.2525, 0.9459], ["H", "4a", 0.0945, 0.8577, 0.9588], ["H", "4a", 0.2359, 0.3553, 0.9019], ["O", "4a", 0.1267, 0.2792, 0.0576], ["N", "4a", 0.1453, 0.0836, 0.33], ["N", "4a", 0.2135, 0.364, 0.7449], ["Cl", "4a", 0.005, 0.6218, 0.7396], ["Cl", "4a", 0.1848, 0.3825, 0.5462]], "relaxed_in": "r²SCAN+rVV10", "starting_structure": "a measured one from the Crystallography Open Database"}, "values": {"mean_charges_e": {"C": 0.75, "H": 0.08, "O": -1.17, "N": -1.28, "Cl": -0.17}, "charges_of_unlike_sites_e": {"C1": 0.42, "C2": 0.73, "C3": 0.71, "C4": 1.18, "C5": 0.73, "H1": 0.06, "H2": 0.07, "H3": 0.05, "H4": 0.12}, "mean_basin_volumes_Å3": {"C": 7.9, "H": 6.4, "O": 12.7, "N": 16.3, "Cl": 28.1}}, "ground_state": {"method": "r²SCAN+rVV10", "program": "our DFT code", "energy_above_hull_meV_per_atom": 336, "magnetic_order": "none"}, "notes_on_the_results": {"notes": ["The remaining notes are on the crystal's structure and ground state.", "Another structure of this formula, a measured one (COD 2224353) in space group Cmce, made of separate C₅H₄ON₂Cl₂ molecules whose atoms are bonded differently, lies 11 meV per atom below the crystal."]}, "run_times": {"this_property": ["Our DFT code, r²SCAN+rVV10 single point with Bader charges (56 atoms, 56 k-points): 27 s on 16 vCPUs (AMD EPYC)."]}}